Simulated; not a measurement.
{"formula": "Li6CoO4", "space_group": "P4_2/nmc", "property": "orbital make-up of the electronic states", "method": {"name": "r²SCAN+U (U = 2.3 eV on Co), with Löwdin's projections of the states", "program": "our DFT code", "known_error": "In our tests on eleven compounds of Cr to Ni, VASP's U, which acts on other orbitals than our DFT code's, gave the d states 1 to 9 points more of the valence edge, in one made the lowest empty state another band's, and moved the d states' centre up by up to 0.4 eV and the anion's p down by up to 0.6 in the five where those were compared, while another choice of orbitals often changes a share by 10 to 60% of itself."}, "notes": ["Our DFT code projects the states on free atoms' orbitals, made orthogonal by Löwdin's method, and our own script averages over energy, so counts and shares are approximate.", "A shell's centre is the mean energy of the middle 80% of its filled states, over all its element's atoms, and its marks are the means around their 10% and 90% points. Its count includes its share of the bonds, so a formally empty shell has one too.", "What a shell has below the lowest energy that is counted, as in the 2s bands of N, O and F, is left out, so its count can be short.", "Energies are from the valence-band top, and states are counted down to −12 eV. A shell may have gaps between its marks, so its centre is a mean and needn't be a level. Weight in a distant band can pull a mark far out, and the centre too.", "The U lowers the filled states of the shell that it acts on and raises the empty ones, so these figures depend on its size.", "The shares of the highest filled and the lowest empty state are means over any states that are degenerate with them. Those within 0.3 eV can differ, since a flatter band nearby can outweigh that state.", "The rest of the states lies in shells that aren't named, such as most elements' outer s, or in no orbital, as between the atoms. Most metals' empty p shells aren't projected on, so their neighbours' counts and shares take in part of that weight.", "The remaining notes are on the crystal's structure and ground state.", "In our tests on oxides, the gap in r²SCAN with a U missed measured ones by 0.5 eV on average, and was about as often too wide as too narrow.", "r²SCAN+U can choose the wrong magnetic order, or give one to a crystal that really has none."], "caution": "The crystal's structure or ground state is in some doubt; see the notes after the results.", "values": {"filled_shells": {"Co 3d": {"electrons_per_atom": 7.2, "centre_eV": -2.75, "lower_mark_eV": -4.9, "upper_mark_eV": -0.3}, "O 2p": {"electrons_per_atom": 5.4, "centre_eV": -2.67, "lower_mark_eV": -4.3, "upper_mark_eV": -1.0}}, "shares_within_0.3_eV_of_the_valence_band_top_percent": {"Co 3d": 64, "O 2p": 34, "the rest": 2}, "shares_within_0.3_eV_of_the_conduction_band_bottom_percent": {"Co 3d": 76, "O 2p": 9, "the rest": 14}, "shares_of_the_highest_filled_state_percent": {"Co 3d": 57, "O 2p": 42, "the rest": 1}, "shares_of_the_lowest_empty_state_percent": {"Co 3d": 68, "O 2p": 8, "the rest": 24}}, "structure": {"origin_choice": 2, "cell": {"a": 6.503, "c": 4.622}, "sites": [["Li", "4d", 0.25, 0.25, 0.2055], ["Li", "8f", 0.5318, 0.4682, 0.25], ["Co", "2a", 0.75, 0.25, 0.75], ["O", "8g", 0.25, 0.0142, 0.4666]], "relaxed_in": "r²SCAN+U (U = 2.3 eV on Co)", "starting_structure": "a calculated one from the Materials Project"}, "ground_state": {"method": "r²SCAN+U", "program": "our DFT code", "energy_above_hull_meV_per_atom": 0, "magnetic_order": "antiferromagnetic"}, "notes_on_the_results": {"notes": ["The remaining notes are on the crystal's structure and ground state.", "The lowest calculated mixture of competing phases rests on the fitted energy of Co, with which that metal's compounds are usually off by 0.1 eV for each of its atoms, and seldom by over 0.3. Alloys and other metal-rich compounds of Co are left out in r²SCAN+U, and one of them might lower the mixture.", "The electrons with a U may settle in several states, and this is the lowest that a search found in this cell."]}, "run_times": {"this_property": ["Our DFT code, r²SCAN+U single point with density of states (44 atoms, 4×4×4 k-mesh, 9×9×9 k-mesh for the density of states, spin-polarised): 69 s on 16 vCPUs (AMD EPYC)."]}}